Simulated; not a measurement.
{"formula": "Ti4Ir3Zn", "space_group": "Fmmm", "property": "relaxed structure and formation energy", "method": {"name": "r²SCAN", "program": "dft", "known_error": "On alloys and other crystals with few anions or none in our tests, it missed measured formation enthalpies by 0.05 eV per atom and volumes by 1.5% on average. Its competing phases and elements may have used any of our builds. Put on one zero, their energies agreed within 0.13 meV per atom in nine of ten, but about one magnetic run in fifty ended in another state."}, "notes": ["A learned potential took the relaxation's first steps, and DFT finished it. No distortion of lower symmetry was looked for, except any that an order of spins or orbitals brings, so the crystal may be unstable against one.", "The values with spin–orbit coupling rest on a further run, with no atom moved. All the others leave it out.", "The hull is built from a list of measured and predicted phases of these elements, in the same method. Most of those were relaxed by a learned potential and then loosely by DFT, which in a few left the potential's cell as it was.", "In our tests the cohesive energies of 22 transition metals missed by 0.4 eV per atom on average, and a compound carries its elements' errors in proportion.", "The states at the Fermi level are averaged over about 0.1 eV.", "A label such as Ir1 counts that element's sites, in the structure's order.", "The formation energy is relative to ω-Ti (lower in r²SCAN than its usual form), fcc Ir and hcp Zn.", "Our list of phases has no other structure of this formula, so none was compared."], "structure": {"cell": {"a": 5.899, "b": 6.953, "c": 11.623}, "sites": [["Ti", "16j", 0.25, 0.25, 0.1262], ["Ir", "4a", 0, 0, 0], ["Ir", "8i", 0, 0, 0.2549], ["Zn", "4b", 0, 0, 0.5]], "relaxed_in": "r²SCAN", "before_relaxation": {"source": "a calculated one from the Alexandria database", "space_group": "Fmmm", "cell": {"a": 5.931, "b": 6.997, "c": 11.684}, "sites": [["Ti", "16j", 0.25, 0.25, 0.1261], ["Ir", "4a", 0, 0, 0], ["Ir", "8i", 0, 0, 0.2547], ["Zn", "4b", 0, 0, 0.5]]}}, "values": {"formation_energy_eV_per_atom": -0.762, "energy_above_hull_meV_per_atom": 37, "cohesive_energy_eV_per_atom": 5.96, "band_gap_eV": 0.0, "states_at_fermi_level_per_eV_per_atom": 0.81, "unenhanced_sommerfeld_coefficient_mJ_per_K2_per_mol_of_atoms": 1.92, "density_g_per_cm3": 11.61, "volume_Å3_per_atom": 14.9, "magnetic_order": "none", "formation_energy_with_spin_orbit_eV_per_atom": -0.759, "band_gap_with_spin_orbit_eV": 0.0, "states_at_fermi_level_with_spin_orbit_per_eV_per_atom": 0.81, "dimensions_of_bonding": 3, "is_polar": false, "nearest_neighbours_Å": {"Ti–Ir": 2.67, "Ti–Zn": 2.71}, "neighbours": {"Ti": "6 Ir (2 at 2.67, 2 at 2.71 and 2 at 2.73 Å), 2 Zn at 2.71 Å and 4 Ti (1 at 2.88, 1 at 2.93 and 2 at 2.95 Å) [cuboctahedron]", "Ir1": "8 Ti at 2.71 Å, 2 Zn at 2.95 Å and 2 Ir at 2.96 Å [cuboctahedron]", "Ir2": "8 Ti (4 at 2.67 and 4 at 2.73 Å), 1 Zn at 2.85 Å and 3 Ir (2 at 2.95 and 1 at 2.96 Å) [cuboctahedron]", "Zn": "8 Ti at 2.71 Å and 4 Ir (2 at 2.85 and 2 at 2.95 Å) [cuboctahedron]"}, "lowest_mixture_of_other_formulas": [{"formula": "TiIr", "space_group": "Cmmm", "share_of_atoms": 0.625, "formation_energy_eV_per_atom": -0.957, "structure_is_from": "OQMD"}, {"formula": "Ti2Ir", "space_group": "I4/mmm", "share_of_atoms": 0.188, "formation_energy_eV_per_atom": -0.781, "structure_is_by_analogy": true}, {"formula": "TiZn2", "space_group": "P6_3/mmc", "share_of_atoms": 0.188, "formation_energy_eV_per_atom": -0.29, "structure_is_from": "the Materials Project"}], "energy_above_that_mixture_meV_per_atom": 37}, "notes_on_the_results": {"notes": ["No lower state came from starting with parallel or opposed spins."]}, "run_times": {"relaxation_and_ground_state": ["The learned potential PET-MAD, first guess at the structure, which DFT may not use (8 atoms): 9 s on 4 vCPUs (Intel Xeon).", "r²SCAN single point, 10 runs (8 atoms): from 9 s (75 k-points, spin-polarised) to 25 s (252 k-points, spin-polarised, light settings) on 4 vCPUs (AMD EPYC), summing to 2.9 min.", "r²SCAN single point, 2 runs (16 atoms, 144 k-points, spin-polarised, light settings): 14 to 17 s each on 16 vCPUs (AMD EPYC).", "r²SCAN relaxation (8 atoms, 320 k-points, 6 steps): 9 s on 16 vCPUs (AMD EPYC).", "r²SCAN single point with band energies (8 atoms, 384 k-points, bands at 304 k-points): 12 s on 16 vCPUs (AMD EPYC).", "r²SCAN single point with density of states (8 atoms, 189 k-points, 1,512-point k-mesh for the density of states): 11 s on 16 vCPUs (AMD EPYC).", "r²SCAN+SOC single point with density of states (8 atoms, 189 k-points, 1,512-point k-mesh for the density of states): 29 s on 16 vCPUs (Intel Xeon).", "Together these used 37 vCPU-minutes."]}}